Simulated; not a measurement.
{"formula": "CeS", "space_group": "Fm-3m", "property": "the elastic constants, and the bulk, shear and Young's moduli, in a hybrid", "method": {"name": "small strains in a hybrid, starting from the crystal as relaxed in B3LYP", "program": "dft", "run_in": "B3LYP", "in_general": "The crystal is strained slightly along each independent direction, in the hybrid that relaxed it and its own magnetic order. Each cell's atoms are relaxed on a coarse k-mesh, and r²SCAN's change of stress on a fine one corrects for that, except in a magnetic or correlated insulator, or where a strain nearly closes r²SCAN's gap. The moduli are Hill's means at 0 K. The DFT code relaxes the crystal and each strained cell's atoms, and gives the stresses. Our own scripts combine them and fit the constants."}, "caution": "Some of these results are doubtful; see the notes after them.", "structure": {"cell": {"a": 5.881}, "sites": [["Ce", "4a", 0, 0, 0], ["S", "4b", 0.5, 0.5, 0.5]], "relaxed_in": "B3LYP", "starting_structure": "a measured one from the Crystallography Open Database"}, "values": {"bulk_modulus_in_GPa": null, "shear_modulus_in_GPa": null, "Young's_modulus_in_GPa": null}, "notes_on_the_results": {"notes": ["There are no reliable elastic constants in B3LYP. A strained cell lies 85.5 meV per atom higher than it would if its stress were linear in the strain, so the stresses give no reliable elastic constants. That can happen where a strain lets an open shell's orbitals or spins settle into another state, or where the crystal is near an instability.", "A linear fit to the stresses all the same gives, in GPa, C₁₁ = 189, C₁₂ = 27.8, C₄₄ = 23.0 (atoms relaxed under strains of about 2%, averaged over magnetic domains). Hill's mean of those gives a bulk modulus of 81.5 GPa and a shear modulus of 39.1 GPa. These numbers may be far off, and don't count as results."]}, "run_times": {"this_calculation": ["r²SCAN relaxation in a fixed cell for the elastic constants, 5 runs (8 atoms, 12×12×12 k-mesh, spin-polarised): from 2.2 min (1 step) to 13 min (4 steps) on 16 vCPUs, summing to 28 min.", "B3LYP relaxation in a fixed cell for the elastic constants, 5 runs (8 atoms, 75 k-points, spin-polarised): from 1.7 min (1 step) to 17 min (3 steps) on 16 vCPUs, summing to 42 min.", "r²SCAN single point for the elastic constants, 9 runs (8 atoms, spin-polarised): from 1.7 min (75 k-points) to 20 min (147 k-points) on 4 vCPUs (Intel Xeon), summing to 39 min.", "r²SCAN single point for the elastic constants, 5 runs (8 atoms, 12×12×12 k-mesh, spin-polarised): 38 s to 3.0 min each on 16 vCPUs (AMD EPYC), summing to 9.0 min.", "B3LYP single point for the elastic constants, 4 runs (8 atoms, 147 k-points, spin-polarised): 6.6 to 97 min each on 16 vCPUs, summing to 2.4 h.", "Together these used 62 vCPU-hours."]}}